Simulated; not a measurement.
{"property": "migration barrier, by several methods", "host": "ZnS", "host_structure": "zinc-blende", "defect": "interstitial F", "charge": -1, "unpaired_electrons": 0, "definition": "The highest point of the lowest path that was found on which the guest can travel without end in at least one direction, counted from the defect's lowest form (a form is a relaxed local minimum), at a fixed charge and spin. As for diffusion in equilibrium, the path needn't pass through that form, though a guest that starts there has to get out of it first. The guest may take a host atom's site while that atom stays beside it (within 3.3 Å for the lowest form, unless the path has a lower one, and about 4.7 Å on the way, or 0.3 Å more in the larger cell). It leaves out the energy to form the defect, and any trapping at others. That path is r²SCAN's, for travel in all three dimensions. A rough first look in r²SCAN tried the charges +1 and −1. This one was taken as the lowest of those over part of the gap. It needn't be the stable one at a given Fermi level.", "in_every_method": "The structures are r²SCAN's, in fixed supercells on the host's r²SCAN lattice, and the other methods' values are at those. A method shares the doubts of those that it builds on. There is no zero-point, thermal or spin–orbit term, and the two functionals have no added dispersion term. The values are for supercells with no spin polarisation, and a state with opposite moments on two parts of the defect can be lower. A charged cell has a uniform background, and no correction, which would nearly cancel in a barrier.", "check_against_measurements": "Only the two functionals were set against measurements of anything like this defect. The search can miss a lower form or path, which no later method would mend, and a measured barrier can include trapping or be along a harder direction.", "methods": [{"method": "r²SCAN", "program": "dft", "how": "Plane-wave PAW DFT, on the host's r²SCAN lattice, with the supercell fixed and all atoms free. Forms were relaxed from many starts and joined by climbing-image elastic bands, in r²SCAN at 420 eV, in 64 sites with 2×2×2 k-points. The search then went on from its low forms and hops in 216 sites with one mean-value k-point. In all it took 36 relaxations and 7 bands in r²SCAN. r²SCAN's barrier is from single points on the deciding structures, at 520 eV with 2×2×2 k-points. Those runs were made earlier, and aren't among the times below.", "known_error": "It missed 10 loosely measured barriers of interstitials, most in nitrides, by 0.43 eV on average (at worst 1.15 too low).", "barrier_eV": 1.36}, {"method": "HSE06", "program": "dft", "how": "r²SCAN's value, plus the change from r²SCAN to HSE06 in self-consistent single points, in 64 sites at 520 eV with 2×2×2 k-points.", "known_error": "With its own structures it did about as well as r²SCAN on those.", "barrier_eV": 1.31}, {"method": "RPA+ on r²SCAN's orbitals", "program": "dft", "how": "r²SCAN's value, plus the change from r²SCAN to exact exchange with random-phase correlation and a local short-range correction, evaluated once on r²SCAN's orbitals. That is for the whole cell of 64 sites at 500 eV, without the cores' correlation, at the one k-point (½, ½, 0).", "known_error": "It wasn't checked on this sort of defect, and was no nearer than r²SCAN to other guests' measured barriers. Another k-point moved its change by up to 0.24 eV in a test with a small gap, and by 0.03 or less in four others.", "barrier_eV": 1.33, "each_run_with_its_scf": ["16.3 minutes on 32 vCPUs, with 18 GiB", "27.5 minutes on 32 vCPUs, with 18 GiB"]}, {"method": "RPA+ on HSE06's orbitals", "program": "dft", "how": "HSE06's value, plus the change from HSE06 to exact exchange with random-phase correlation and a local short-range correction, evaluated once on HSE06's orbitals. That is for the whole cell of 64 sites at 500 eV, without the cores' correlation, at the one k-point (½, ½, 0).", "known_error": "It wasn't checked on this sort of defect, and was no nearer than r²SCAN to other guests' measured barriers. Other k-points moved its change by up to 0.05 eV in five hops in Si and Ge.", "barrier_eV": 1.34, "each_run_with_its_scf": ["18.3 minutes on 32 vCPUs, with 24 GiB", "25.9 minutes on 32 vCPUs, with 24 GiB"]}, {"method": "CCSD(T) embedded in RPA+", "program": "dft", "how": "The value in RPA+ on HSE06's orbitals, plus the change when coupled cluster with singles, doubles and perturbative triples replaces it for 64 electrons on and around 1 F, 4 Zn and 2 S, in the same cell and at the same k-point. It keeps about 8 to 11 virtual natural orbitals for each occupied one, with an MP2 correction for more. The rest of the crystal stays in RPA+.", "known_error": "It wasn't checked on this sort of defect, and was no nearer than r²SCAN to other guests' measured barriers. A larger region or more virtual orbitals moved it by up to 0.03 eV in five simple closed-shell hops.", "barrier_eV": 1.33, "each_run_with_its_scf_and_rpa": ["50.8 minutes on 32 vCPUs, with 40 GiB", "53.6 minutes on 32 vCPUs, with 40 GiB"]}], "warnings_in_those_runs": {"correlation_precision": "With these settings, the correlated method runs partly below double precision."}, "structures": {"about": "r²SCAN's places in the smaller cell, in Å, of the atoms near the change, at the minimum and then at the saddle, where like atoms are paired by nearness. The saddle needn't lie beside the minimum, so the arrows needn't show a single hop, and an atom's periodic image may be nearer to the guest than the place that is shown. A star marks CCSD(T)'s region.", "unit_cell_ang": [[5.389, 0.0, 0.0], [0.0, 5.389, 0.0], [0.0, 0.0, 5.389]], "supercell_ang": [[0.0, -10.778, 0.0], [-10.778, 0.0, 0.0], [0.0, 0.0, -10.778]], "atoms": ["F* 0.00 0.00 0.00 → -1.34 -0.96 -1.34", "Zn* -1.25 1.26 -1.25 → -1.34 1.08 -1.35", "Zn* -1.24 -1.25 1.25 → -1.40 -1.30 1.25", "Zn* 1.26 -1.25 -1.25 → 1.25 -1.30 -1.40", "Zn* 1.26 1.26 1.26 → 1.35 1.35 1.34", "S* -2.82 0.00 0.00 → -2.93 0.15 0.24", "S* 0.01 0.00 -2.82 → 0.24 0.15 -2.93", "Zn -4.07 -1.36 -1.36 → -3.93 -1.30 -1.29", "Zn -1.35 -1.36 -4.08 → -1.28 -1.30 -3.94", "S 0.01 -2.82 0.00 → 0.05 -2.74 0.05", "S -2.69 -2.70 -2.70 → -2.73 -2.73 -2.74", "S 0.01 2.82 0.00 → -0.02 2.63 -0.03", "S 0.01 0.00 2.82 → -0.01 0.00 2.68", "S 2.83 0.00 0.00 → 2.69 0.00 -0.01", "Zn -1.35 -4.08 -1.36 → -1.34 -3.99 -1.35"]}, "run_times": ["r²SCAN single point, in the DFT code, 2 runs (65 atoms): 19 s each on 16 vCPUs (AMD EPYC).", "HSE06 single point, in the DFT code, 2 runs (65 atoms): 105 to 106 s each on 16 vCPUs (AMD EPYC).", "RPA+ single point on r²SCAN's orbitals, in the DFT code, 2 runs (65 atoms): 980 to 1,651 s each on 32 vCPUs (AMD EPYC, Intel Xeon).", "RPA+ single point on HSE06's orbitals, in the DFT code, 2 runs (65 atoms): 1,101 to 1,556 s each on 32 vCPUs (AMD EPYC, Intel Xeon).", "CCSD(T) within RPA+ single point on HSE06's orbitals, in the DFT code, 2 runs (65 atoms): 3,048 to 3,218 s each on 32 vCPUs (AMD EPYC)."]}